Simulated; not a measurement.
{"series": "Core levels after adsorption of BF3 on hydroxylated crystalline oxides", "what_changes": "the oxide", "about": "These values are gathered from the members' own records, and the series may have further members that aren't given here. A pair of members is compared in the methods that have both. The methods disagree on it if two put it in opposite orders, each by more than any stated margin, and it's otherwise too close to tell if one is within that margin. Signs are counted likewise. A percentage is null where the mean size is within the margin. Agreement between methods doesn't show that they're right.", "quantities": [{"quantity": "B 1s binding energy from the clean face's vacuum level, in eV", "methods_and_checks": ["Plane-wave PAW DFT in VASP 6.6.1, as the difference of total energies with and without a core hole, corrected on a surface for the hole's periodic images. Each functional takes the same structure, which r²SCAN+rVV10 in our DFT code relaxed, mostly from a learned potential's proposal. Each element's binding energies are tied to one measured line, so the functionals' agreement on their size shows little, and it's their changes between members that test them. The runs have a frozen core, and on our test molecules r²SCAN's 2p shifts of Al, Si, P and S were on average 6 to 7% larger than all-electron PySCF's, by up to 0.6 eV, and some metals' were off by as large a share or more. A small shift whose initial- and final-state parts nearly cancel can be off by a larger one. A member with unlike atoms of an element gives the sort that its note names. Unless the quantity names an element, that atom can be of another element from one member to the next, as the one that binds comes first. Outside metals each face has its own zero, its vacuum level, so a change of binding energy between faces includes that of their potentials, and spectra wouldn't show it as it stands. Members can differ in their site and coverage, and their own records have the known errors."], "members": [{"member": "hydroxylated α-Al₂O₃(0001), with 15.3 bridging OH per nm²", "note": "1s of B in BF3, bonded to 3 F, and to O of the surface; its sort is unchecked against measurements", "r²SCAN": 198.78, "HSE06": 198.64, "PBEsol": 198.68}, {"member": "α-cristobalite SiO₂(101) with 4.9 single silanols per nm²", "note": "1s of B in BF3, bonded to 3 F, and to O of the surface; its sort is unchecked against measurements", "r²SCAN": 200.7, "HSE06": 200.63, "PBEsol": 200.53}, {"member": "hydroxylated anatase TiO₂(001), with 4.7 terminal OH per nm²", "note": "1s of B in BF3, bonded to 3 F, and to O of the surface; its sort is unchecked against measurements", "r²SCAN": 199.25, "HSE06": 199.17, "PBEsol": 199.12}, {"member": "hydroxylated wurtzite ZnO(0001), with 5.6 bridging OH per nm²", "note": "1s of B in BF3, bonded to 3 F, and to O of the surface; its own record has a doubt; its sort is unchecked against measurements", "r²SCAN": 197.23, "HSE06": 197.12, "PBEsol": 197.12}, {"member": "hydroxylated monoclinic ZrO₂(-111), with 4.5 bridging OH per nm²", "note": "1s of B in BF3, bonded to 3 F, and to O of the surface; its sort is unchecked against measurements", "r²SCAN": 199.07, "HSE06": 199.0, "PBEsol": 198.96}, {"member": "hydroxylated monoclinic HfO₂(-111), with 2.3 terminal OH and 2.3 bridging OH per nm²", "note": "1s of B in BF3, bonded to 3 F, and to O of the surface; its sort is unchecked against measurements", "r²SCAN": 199.53, "HSE06": 199.44, "PBEsol": 199.4}], "agreement": {"margin": 0.1, "all methods": {"on_each_member's_sign": {"agree": 6, "disagree": 0}, "on_each_pair's_order": {"agree": 15, "disagree": 0}}, "HSE06 against r²SCAN": {"on_each_member's_sign": {"agree": 6, "disagree": 0}, "on_each_pair's_order": {"agree": 15, "disagree": 0}, "mean_difference": -0.0933, "mean_absolute_difference_as_percent_of_the_mean_size": 0.0, "mean_absolute_difference_in_changes_between_members_as_percent_of_their_mean_size": 2.4}, "PBEsol against r²SCAN": {"on_each_member's_sign": {"agree": 6, "disagree": 0}, "on_each_pair's_order": {"agree": 15, "disagree": 0}, "mean_difference": -0.125, "mean_absolute_difference_as_percent_of_the_mean_size": 0.1, "mean_absolute_difference_in_changes_between_members_as_percent_of_their_mean_size": 2.2}}}, {"quantity": "shift from free BF3's B bonded to 3 F, in eV", "methods_and_checks": ["Plane-wave PAW DFT in VASP 6.6.1, as the difference of total energies with and without a core hole, corrected on a surface for the hole's periodic images. Each functional takes the same structure, which r²SCAN+rVV10 in our DFT code relaxed, mostly from a learned potential's proposal. Each element's binding energies are tied to one measured line, so the functionals' agreement on their size shows little, and it's their changes between members that test them. The runs have a frozen core, and on our test molecules r²SCAN's 2p shifts of Al, Si, P and S were on average 6 to 7% larger than all-electron PySCF's, by up to 0.6 eV, and some metals' were off by as large a share or more. A small shift whose initial- and final-state parts nearly cancel can be off by a larger one. A member with unlike atoms of an element gives the sort that its note names. Unless the quantity names an element, that atom can be of another element from one member to the next, as the one that binds comes first. Outside metals each face has its own zero, its vacuum level, so a change of binding energy between faces includes that of their potentials, and spectra wouldn't show it as it stands. Members can differ in their site and coverage, and their own records have the known errors."], "members": [{"member": "hydroxylated α-Al₂O₃(0001), with 15.3 bridging OH per nm²", "note": "1s of B in BF3, bonded to 3 F, and to O of the surface; counted from free BF3's B bonded to 3 F; its sort is unchecked against measurements", "r²SCAN": -4.13, "HSE06": -4.21, "PBEsol": -4.07}, {"member": "α-cristobalite SiO₂(101) with 4.9 single silanols per nm²", "note": "1s of B in BF3, bonded to 3 F, and to O of the surface; counted from free BF3's B bonded to 3 F; its sort is unchecked against measurements", "r²SCAN": -2.21, "HSE06": -2.23, "PBEsol": -2.22}, {"member": "hydroxylated anatase TiO₂(001), with 4.7 terminal OH per nm²", "note": "1s of B in BF3, bonded to 3 F, and to O of the surface; counted from free BF3's B bonded to 3 F; its sort is unchecked against measurements", "r²SCAN": -3.67, "HSE06": -3.68, "PBEsol": -3.62}, {"member": "hydroxylated wurtzite ZnO(0001), with 5.6 bridging OH per nm²", "note": "1s of B in BF3, bonded to 3 F, and to O of the surface; counted from free BF3's B bonded to 3 F; its own record has a doubt; its sort is unchecked against measurements", "r²SCAN": -5.68, "HSE06": -5.74, "PBEsol": -5.63}, {"member": "hydroxylated monoclinic ZrO₂(-111), with 4.5 bridging OH per nm²", "note": "1s of B in BF3, bonded to 3 F, and to O of the surface; counted from free BF3's B bonded to 3 F; its sort is unchecked against measurements", "r²SCAN": -3.84, "HSE06": -3.86, "PBEsol": -3.78}, {"member": "hydroxylated monoclinic HfO₂(-111), with 2.3 terminal OH and 2.3 bridging OH per nm²", "note": "1s of B in BF3, bonded to 3 F, and to O of the surface; counted from free BF3's B bonded to 3 F; its sort is unchecked against measurements", "r²SCAN": -3.38, "HSE06": -3.42, "PBEsol": -3.35}], "agreement": {"margin": 0.1, "all methods": {"on_each_member's_sign": {"agree": 6, "disagree": 0}, "on_each_pair's_order": {"agree": 15, "disagree": 0}}, "HSE06 against r²SCAN": {"on_each_member's_sign": {"agree": 6, "disagree": 0}, "on_each_pair's_order": {"agree": 15, "disagree": 0}, "mean_difference": -0.0383, "mean_absolute_difference_as_percent_of_the_mean_size": 1.0, "mean_absolute_difference_in_changes_between_members_as_percent_of_their_mean_size": 2.5}, "PBEsol against r²SCAN": {"on_each_member's_sign": {"agree": 6, "disagree": 0}, "on_each_pair's_order": {"agree": 15, "disagree": 0}, "mean_difference": 0.04, "mean_absolute_difference_as_percent_of_the_mean_size": 1.1, "mean_absolute_difference_in_changes_between_members_as_percent_of_their_mean_size": 2.2}}}, {"quantity": "F 1s binding energy from the clean face's vacuum level, in eV", "methods_and_checks": ["Plane-wave PAW DFT in VASP 6.6.1, as the difference of total energies with and without a core hole, corrected on a surface for the hole's periodic images. Each functional takes the same structure, which r²SCAN+rVV10 in our DFT code relaxed, mostly from a learned potential's proposal. Each element's binding energies are tied to one measured line, so the functionals' agreement on their size shows little, and it's their changes between members that test them. The runs have a frozen core, and on our test molecules r²SCAN's 2p shifts of Al, Si, P and S were on average 6 to 7% larger than all-electron PySCF's, by up to 0.6 eV, and some metals' were off by as large a share or more. A small shift whose initial- and final-state parts nearly cancel can be off by a larger one. A member with unlike atoms of an element gives the sort that its note names. Unless the quantity names an element, that atom can be of another element from one member to the next, as the one that binds comes first. Outside metals each face has its own zero, its vacuum level, so a change of binding energy between faces includes that of their potentials, and spectra wouldn't show it as it stands. Members can differ in their site and coverage, and their own records have the known errors."], "members": [{"member": "hydroxylated α-Al₂O₃(0001), with 15.3 bridging OH per nm²", "note": "1s of F in BF3, bonded to B; its sort is unchecked against measurements", "r²SCAN": 690.58, "HSE06": 690.5, "PBEsol": 690.58}, {"member": "α-cristobalite SiO₂(101) with 4.9 single silanols per nm²", "note": "1s of F in BF3, bonded to B; the mean of 1 at 692.20 and 2 at 692.33 in r²SCAN; its sort is unchecked against measurements", "r²SCAN": 692.29, "HSE06": 692.26, "PBEsol": 692.23}, {"member": "hydroxylated anatase TiO₂(001), with 4.7 terminal OH per nm²", "note": "1s of F in BF3, bonded to B; its sort is unchecked against measurements", "r²SCAN": 691.09, "HSE06": 691.07, "PBEsol": 691.07}, {"member": "hydroxylated wurtzite ZnO(0001), with 5.6 bridging OH per nm²", "note": "1s of F in BF3, bonded to B, and to Zn of the surface; its own record has a doubt; its sort is unchecked against measurements", "r²SCAN": 689.34, "HSE06": 689.28, "PBEsol": 689.28}, {"member": "hydroxylated monoclinic ZrO₂(-111), with 4.5 bridging OH per nm²", "note": "1s of F in BF3, bonded to B, and to Zr of the surface; its sort is unchecked against measurements", "r²SCAN": 691.12, "HSE06": 691.08, "PBEsol": 691.07}, {"member": "hydroxylated monoclinic HfO₂(-111), with 2.3 terminal OH and 2.3 bridging OH per nm²", "note": "1s of F in BF3, bonded to B, and to Hf of the surface; its sort is unchecked against measurements", "r²SCAN": 691.61, "HSE06": 691.57, "PBEsol": 691.55}], "agreement": {"margin": 0.1, "all methods": {"on_each_member's_sign": {"agree": 6, "disagree": 0}, "on_each_pair's_order": {"agree": 14, "disagree": 0, "too_close_to_tell": 1}}, "HSE06 against r²SCAN": {"on_each_member's_sign": {"agree": 6, "disagree": 0}, "on_each_pair's_order": {"agree": 14, "disagree": 0, "too_close_to_tell": 1}, "mean_difference": -0.045, "mean_absolute_difference_as_percent_of_the_mean_size": 0.0, "mean_absolute_difference_in_changes_between_members_as_percent_of_their_mean_size": 2.2}, "PBEsol against r²SCAN": {"on_each_member's_sign": {"agree": 6, "disagree": 0}, "on_each_pair's_order": {"agree": 14, "disagree": 0, "too_close_to_tell": 1}, "mean_difference": -0.0417, "mean_absolute_difference_as_percent_of_the_mean_size": 0.0, "mean_absolute_difference_in_changes_between_members_as_percent_of_their_mean_size": 2.4}}}, {"quantity": "shift from free BF3's F bonded to B, in eV", "methods_and_checks": ["Plane-wave PAW DFT in VASP 6.6.1, as the difference of total energies with and without a core hole, corrected on a surface for the hole's periodic images. Each functional takes the same structure, which r²SCAN+rVV10 in our DFT code relaxed, mostly from a learned potential's proposal. Each element's binding energies are tied to one measured line, so the functionals' agreement on their size shows little, and it's their changes between members that test them. The runs have a frozen core, and on our test molecules r²SCAN's 2p shifts of Al, Si, P and S were on average 6 to 7% larger than all-electron PySCF's, by up to 0.6 eV, and some metals' were off by as large a share or more. A small shift whose initial- and final-state parts nearly cancel can be off by a larger one. A member with unlike atoms of an element gives the sort that its note names. Unless the quantity names an element, that atom can be of another element from one member to the next, as the one that binds comes first. Outside metals each face has its own zero, its vacuum level, so a change of binding energy between faces includes that of their potentials, and spectra wouldn't show it as it stands. Members can differ in their site and coverage, and their own records have the known errors."], "members": [{"member": "hydroxylated α-Al₂O₃(0001), with 15.3 bridging OH per nm²", "note": "1s of F in BF3, bonded to B; counted from free BF3's F bonded to B; its sort is unchecked against measurements", "r²SCAN": -4.22, "HSE06": -4.31, "PBEsol": -4.2}, {"member": "α-cristobalite SiO₂(101) with 4.9 single silanols per nm²", "note": "1s of F in BF3, bonded to B; the mean of 1 at -2.61 and 2 at -2.48 in r²SCAN; counted from free BF3's F bonded to B; its sort is unchecked against measurements", "r²SCAN": -2.52, "HSE06": -2.56, "PBEsol": -2.55}, {"member": "hydroxylated anatase TiO₂(001), with 4.7 terminal OH per nm²", "note": "1s of F in BF3, bonded to B; counted from free BF3's F bonded to B; its sort is unchecked against measurements", "r²SCAN": -3.72, "HSE06": -3.74, "PBEsol": -3.71}, {"member": "hydroxylated wurtzite ZnO(0001), with 5.6 bridging OH per nm²", "note": "1s of F in BF3, bonded to B, and to Zn of the surface; counted from free BF3's F bonded to B; its own record has a doubt; its sort is unchecked against measurements", "r²SCAN": -5.47, "HSE06": -5.53, "PBEsol": -5.5}, {"member": "hydroxylated monoclinic ZrO₂(-111), with 4.5 bridging OH per nm²", "note": "1s of F in BF3, bonded to B, and to Zr of the surface; counted from free BF3's F bonded to B; its sort is unchecked against measurements", "r²SCAN": -3.68, "HSE06": -3.73, "PBEsol": -3.71}, {"member": "hydroxylated monoclinic HfO₂(-111), with 2.3 terminal OH and 2.3 bridging OH per nm²", "note": "1s of F in BF3, bonded to B, and to Hf of the surface; counted from free BF3's F bonded to B; its sort is unchecked against measurements", "r²SCAN": -3.2, "HSE06": -3.25, "PBEsol": -3.23}], "agreement": {"margin": 0.1, "all methods": {"on_each_member's_sign": {"agree": 6, "disagree": 0}, "on_each_pair's_order": {"agree": 14, "disagree": 0, "too_close_to_tell": 1}}, "HSE06 against r²SCAN": {"on_each_member's_sign": {"agree": 6, "disagree": 0}, "on_each_pair's_order": {"agree": 14, "disagree": 0, "too_close_to_tell": 1}, "mean_difference": -0.0517, "mean_absolute_difference_as_percent_of_the_mean_size": 1.4, "mean_absolute_difference_in_changes_between_members_as_percent_of_their_mean_size": 2.3}, "PBEsol against r²SCAN": {"on_each_member's_sign": {"agree": 6, "disagree": 0}, "on_each_pair's_order": {"agree": 14, "disagree": 0, "too_close_to_tell": 1}, "mean_difference": -0.015, "mean_absolute_difference_as_percent_of_the_mean_size": 0.7, "mean_absolute_difference_in_changes_between_members_as_percent_of_their_mean_size": 2.1}}}, {"quantity": "shift from the substrate's own line, of a surface atom that the species has changed, in eV", "methods_and_checks": ["Plane-wave PAW DFT in VASP 6.6.1, as the difference of total energies with and without a core hole, corrected on a surface for the hole's periodic images. Each functional takes the same structure, which r²SCAN+rVV10 in our DFT code relaxed, mostly from a learned potential's proposal. Each element's binding energies are tied to one measured line, so the functionals' agreement on their size shows little, and it's their changes between members that test them. The runs have a frozen core, and on our test molecules r²SCAN's 2p shifts of Al, Si, P and S were on average 6 to 7% larger than all-electron PySCF's, by up to 0.6 eV, and some metals' were off by as large a share or more. A small shift whose initial- and final-state parts nearly cancel can be off by a larger one. A member with unlike atoms of an element gives the sort that its note names. Unless the quantity names an element, that atom can be of another element from one member to the next, as the one that binds comes first. Outside metals each face has its own zero, its vacuum level, so a change of binding energy between faces includes that of their potentials, and spectra wouldn't show it as it stands. Members can differ in their site and coverage, and their own records have the known errors."], "members": [{"member": "hydroxylated α-Al₂O₃(0001), with 15.3 bridging OH per nm²", "note": "1s of surface O bonded to H and 2 Al, and to B of the species; its sort is unchecked against measurements", "r²SCAN": 2.99, "HSE06": 3.03, "PBEsol": 2.83}, {"member": "α-cristobalite SiO₂(101) with 4.9 single silanols per nm²", "note": "1s of surface O bonded to H and Si, and to B of the species; its sort is unchecked against measurements", "r²SCAN": 2.25, "HSE06": 2.29, "PBEsol": 2.18}, {"member": "hydroxylated anatase TiO₂(001), with 4.7 terminal OH per nm²", "note": "1s of surface O bonded to H and Ti, and to B of the species; its sort is unchecked against measurements", "r²SCAN": 1.77, "HSE06": 1.74, "PBEsol": 1.71}, {"member": "hydroxylated wurtzite ZnO(0001), with 5.6 bridging OH per nm²", "note": "2p3/2 of surface Zn bonded to 3 O, and to F of the species; its own record has a doubt; its sort is unchecked against measurements. Its polar slab has a field that, by a PBEsol test of one ending, lowers the top's lines against the substrate's own by roughly 0.2 eV, which can be most of a shift.", "r²SCAN": 0.38, "HSE06": 0.45, "PBEsol": 0.33}, {"member": "hydroxylated monoclinic ZrO₂(-111), with 4.5 bridging OH per nm²", "note": "3d5/2 of surface Zr bonded to 6 O, and to F of the species; its sort is unchecked against measurements", "r²SCAN": 0.26, "HSE06": 0.28, "PBEsol": 0.25}, {"member": "hydroxylated monoclinic HfO₂(-111), with 2.3 terminal OH and 2.3 bridging OH per nm²", "note": "4f7/2 of surface Hf bonded to 6 O, and to F of the species; its sort is unchecked against measurements", "r²SCAN": 0.41, "HSE06": 0.46, "PBEsol": 0.38}], "agreement": {"margin": 0.1, "all methods": {"on_each_member's_sign": {"agree": 6, "disagree": 0}, "on_each_pair's_order": {"agree": 13, "disagree": 0, "too_close_to_tell": 2}}, "HSE06 against r²SCAN": {"on_each_member's_sign": {"agree": 6, "disagree": 0}, "on_each_pair's_order": {"agree": 14, "disagree": 0, "too_close_to_tell": 1}, "mean_difference": 0.0317, "mean_absolute_difference_as_percent_of_the_mean_size": 3.1, "mean_absolute_difference_in_changes_between_members_as_percent_of_their_mean_size": 2.9}, "PBEsol against r²SCAN": {"on_each_member's_sign": {"agree": 6, "disagree": 0}, "on_each_pair's_order": {"agree": 13, "disagree": 0, "too_close_to_tell": 2}, "mean_difference": -0.0633, "mean_absolute_difference_as_percent_of_the_mean_size": 4.7, "mean_absolute_difference_in_changes_between_members_as_percent_of_their_mean_size": 4.3}}}]}